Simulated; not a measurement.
{"formula": "Mn8O10Cl3", "space_group": "P1", "property": "relaxed structure and formation energy", "method": {"name": "r²SCAN+U (U = 1.7 eV on Mn)", "program": "dft", "known_error": "On oxides and halides with a U in our tests, it missed measured formation enthalpies by 0.03 eV per atom and volumes by 1% on average. Its competing phases and elements may have used any of our builds. Put on one zero, their energies agreed within 0.13 meV per atom in nine of ten, but about one magnetic run in fifty ended in another state."}, "notes": ["DFT took every step of the relaxation. No distortion of lower symmetry was looked for, except any that an order of spins or orbitals brings, so the crystal may be unstable against one.", "The hull is built from a list of measured and predicted phases of these elements, in the same method. Most of those were relaxed by a learned potential and then loosely by DFT, which in a few left the potential's cell as it was.", "The energies of the metals with a U, and of O₂, F₂ and Cl₂, each have a shift that is fitted to measured formation enthalpies.", "A label such as Mn1 counts that element's sites, in the structure's order.", "The formation energy is relative to Mn's fitted energy, O₂'s fitted energy and Cl₂'s fitted energy.", "Its gap is called direct or indirect in the zone of the magnetic cell, which is twice as large as the crystal's primitive cell and folds its bands.", "In our tests on oxides of divalent Mn or Ni, the gap in r²SCAN with a U was mostly too narrow, by up to 1.8 eV.", "r²SCAN+U can choose the wrong magnetic order, or give one to a crystal that really has none.", "With a U, an order of the d orbitals can distort a crystal far more than it really does."], "caution": "Some of these results are doubtful; see the notes after them.", "structure": {"cell": {"a": 9.276, "b": 9.276, "c": 9.281, "alpha": 119.69, "beta": 90.46, "gamma": 119.71}, "sites": [["Mn", "1a", 0, 0, 0], ["Mn", "1a", 0.0002, 0.2967, 0.2957], ["Mn", "1a", 0.0004, 0.6486, 0.647], ["Mn", "1a", 0.0042, 0.9997, 0.6421], ["Mn", "1a", 0.0067, 0.2964, 0.6405], ["Mn", "1a", 0.2505, 0.1484, 0.3971], ["Mn", "1a", 0.3472, 0.0001, 0.0048], ["Mn", "1a", 0.3518, 0.0018, 0.6479], ["Mn", "1a", 0.3583, 0.6603, 0.6522], ["Mn", "1a", 0.4979, 0.647, 0.1468], ["Mn", "1a", 0.6432, 0.2971, 0.3002], ["Mn", "1a", 0.6482, 0.2955, 0.6461], ["Mn", "1a", 0.6537, 0.6593, 0.6524], ["Mn", "1a", 0.7504, 0.1483, 0.8972], ["Mn", "1a", 0.9942, 0.6388, 0.2905], ["Mn", "1a", 0.9949, 0.6356, 0.9929], ["O", "1a", 0.0877, 0.8222, 0.2337], ["O", "1a", 0.0957, 0.8438, 0.949], ["O", "1a", 0.0973, 0.1497, 0.2448], ["O", "1a", 0.1005, 0.8446, 0.5409], ["O", "1a", 0.1033, 0.1468, 0.5438], ["O", "1a", 0.1073, 0.4536, 0.5463], ["O", "1a", 0.3016, 0.8559, 0.7536], ["O", "1a", 0.3979, 0.1488, 0.2509], ["O", "1a", 0.404, 0.1496, 0.551], ["O", "1a", 0.4131, 0.4744, 0.5596], ["O", "1a", 0.588, 0.1482, 0.0598], ["O", "1a", 0.5961, 0.1485, 0.7439], ["O", "1a", 0.6035, 0.8554, 0.7506], ["O", "1a", 0.6992, 0.4534, 0.5521], ["O", "1a", 0.8948, 0.442, 0.3452], ["O", "1a", 0.8964, 0.4416, 0.0451], ["O", "1a", 0.8997, 0.4412, 0.7413], ["O", "1a", 0.9037, 0.1486, 0.0517], ["O", "1a", 0.9051, 0.8556, 0.7488], ["O", "1a", 0.9139, 0.1496, 0.7349], ["Cl", "1a", 0.3037, 0.6478, 0.9505], ["Cl", "1a", 0.3054, 0.2566, 0.9533], ["Cl", "1a", 0.3054, 0.6509, 0.3457], ["Cl", "1a", 0.6967, 0.0419, 0.3442], ["Cl", "1a", 0.6975, 0.6488, 0.9501], ["Cl", "1a", 0.6987, 0.6506, 0.3445]], "relaxed_in": "r²SCAN+U (U = 1.7 eV on Mn)", "before_relaxation": {"source": "a measured one from the Crystallography Open Database", "space_group": "I4/mmm", "cell": {"a": 9.29, "c": 13.025}, "sites": [["Mn", "2a", 0, 0, 0], ["Mn", "2b", 0, 0, 0.5], ["Mn", "4d", 0, 0.5, 0.25], ["Mn", "8i", 0.3524, 0, 0], ["Mn", "16m", 0.1758, 0.1758, 0.1764], ["O", "8g", 0, 0.5, 0.0941], ["O", "16k", 0.1535, 0.6535, 0.25], ["O", "16n", 0, 0.2046, 0.1025], ["Cl", "4e", 0, 0, 0.3014], ["Cl", "8h", 0.3022, 0.3022, 0]]}}, "values": {"formation_energy_eV_per_atom": -1.936, "energy_above_hull_meV_per_atom": 0, "band_gap_eV": 1.14, "gap_is_direct": true, "least_direct_gap_eV": 1.14, "density_g_per_cm3": 4.13, "volume_Å3_per_atom": 13.51, "magnetic_order": "antiferromagnetic", "kind_of_order_is_decided_in_this_method": true, "net_moment_μB_per_formula_unit": 0.0, "dimensions_of_bonding": 3, "is_polar": false, "nearest_neighbours_Å": {"Mn–O": 1.83, "Mn–Cl": 2.56}, "neighbours": {"Mn1, Mn2, Mn4, Mn5, Mn7, Mn8, Mn9, Mn11, Mn12, Mn13, Mn15 and Mn16": "4 O at 1.83 to 1.94 Å, 1 Mn at 2.74 to 2.76 Å and 2 Cl at 2.83 to 2.88 Å [MnO₄Cl₂ octahedron, uneven bonds, angles 81 to 99°]", "Mn3": "8 O at 2.29 Å [MnO₈ cube]", "Mn6 and Mn14": "6 O at 1.93 to 2.15 Å [MnO₆ octahedron, uneven bonds]", "Mn10": "6 Cl at 2.56 to 2.61 Å [MnCl₆ octahedron]", "O1, O10, O11 and O20": "3 Mn (2 at 1.83 to 1.84 and 1 at 2.14 to 2.15 Å, the nearest two 97° apart)", "O2, O4, O6, O7, O14, O15, O17 and O19": "4 Mn (3 at 1.92 to 1.94 and 1 at 2.29 Å)", "O3, O5, O8, O9, O12, O13, O16 and O18": "3 Mn at 1.87 to 2.01 Å", "Cl1, Cl2, Cl3, Cl4, Cl5 and Cl6": "5 Mn at 2.56 to 2.88 Å"}, "lowest_mixture_of_other_formulas": [{"formula": "Mn2O3", "space_group": "Pbca", "share_of_atoms": 0.476, "formation_energy_eV_per_atom": -2.018, "structure_is_from": "the Materials Project"}, {"formula": "Mn5O8", "space_group": "C2/m", "share_of_atoms": 0.309, "formation_energy_eV_per_atom": -1.976, "structure_is_from": "the Materials Project"}, {"formula": "MnCl2", "space_group": "R-3m", "share_of_atoms": 0.214, "formation_energy_eV_per_atom": -1.637, "structure_is_from": "the Materials Project"}], "energy_above_that_mixture_meV_per_atom": -13}, "measured": ["Measured at an unlisted temperature, in space group I4/mmm: a = 9.290 Å and c = 13.025 Å (Buisson, Acta Crystallographica B 33, 1031, 1977; COD 2106037). The relaxed volume is 1.0% larger. The relaxed crystal is less symmetric than the measured one: its cell's shape differs by strains of up to 0.1%, and its atoms are displaced by up to 0.13 Å.", "Measured on Mn8Cl3O10 (I4/mmm): volume 13.38 Å³/atom (diffraction)."], "notes_on_the_results": {"notes": ["The crystal's structure is within 0.1 Å of space group I422.", "The crystal's relaxation began in space group I4/mmm with 42 atoms in the primitive cell, and didn't keep that symmetry.", "Through its 0 to 8 O and 0 to 6 Cl, each Mn shares edges with 0 to 12 Mn, and corners with 0 to 24 Mn.", "Another structure of this formula, a measured one (COD 2106037) in space group I4/mmm, lies 3 meV per atom above the crystal, which counts as a tie, and has nearly the same volume.", "Occupations of the d shells' natural orbitals, out of 1 for each spin, with U = 1.7 eV on Mn: Mn3, majority 1.00 × 2, 0.99 × 3 and minority 0.07 × 3, 0.02 × 2; Mn10, majority 1.00 × 3, 0.99 × 2 and minority 0.09, 0.08, 0.02 × 3; Mn14, majority 0.99 × 3, 0.96, 0.43 and minority 0.23, 0.15, 0.07, 0.06, 0.05; Mn6, majority 0.99 × 3, 0.97, 0.43 and minority 0.23, 0.15, 0.07, 0.06, 0.05. Other sites are left out.", "The electrons with a U may settle in several states, and this is the lowest that a search found in this cell. The orbitals with a U have less symmetry than the starting structure, and the atoms were free to follow."]}, "run_times": {"relaxation_and_ground_state": ["The learned potential PET-OMat, first guess at the structure, which DFT may not use (42 atoms): 17 s on 4 vCPUs (AMD EPYC).", "r²SCAN+U single point, 6 runs (42 atoms, 16 k-points, spin-polarised): 38 to 66 s each on 4 vCPUs (AMD EPYC), summing to 4.5 min.", "r²SCAN+U single point, 177 runs (spin-polarised): from 16 s (84 atoms, 4 k-points, light settings) to 5.1 min (84 atoms, 32 k-points) on 16 vCPUs (AMD EPYC), summing to 2.2 h.", "r²SCAN+U search for the lowest filling of the orbitals, 4 runs (spin-polarised, light settings): from 79 s (84 atoms, 4 k-points) to 16 min (42 atoms, 2×2×2 k-mesh) on 16 vCPUs (AMD EPYC), summing to 34 min.", "r²SCAN+U search for the lowest filling of the orbitals, 2 runs (42 atoms, 2×2×2 k-mesh, spin-polarised, light settings): 4.6 to 8.5 min each on 4 vCPUs (AMD EPYC).", "r²SCAN+U relaxation, 15 runs (spin-polarised): from 44 s (42 atoms, 16 k-points, 5 steps) to 4.1 min (84 atoms, 15 k-points, 6 steps) on 16 vCPUs (AMD EPYC), summing to 27 min.", "r²SCAN+U single point with band energies, 2 runs (84 atoms, 32 k-points, spin-polarised): 7.0 min (bands at 55 k-points) and 8.0 min (bands at 46 k-points) on 16 vCPUs (AMD EPYC).", "Together these used 57 vCPU-hours."]}}